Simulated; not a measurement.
{"formula": "PtSnGe", "space_group": "F-43m", "property": "Mössbauer parameters", "of": {"nucleus": "119Sn"}, "method": {"name": "r²SCAN", "program": "dft", "known_error": "In our tests its isomer shifts missed 27 measured ones by 0.12 mm/s on average, and its splittings were typically a quarter off, and too large for tin(II)."}, "notes": ["The parameters are for atoms at rest. Velocities are for the γ ray of 23.87 keV.", "The isomer shift is against CaSnO₃ or SnO₂, from the density at the nucleus by a straight line that is fitted to the measured shifts of 27 sites. How well it ranks similar crystals hasn't been tested.", "The values leave out spin–orbit coupling."], "structure": {"cell": {"a": 6.267}, "sites": [["Pt", "4a", 0, 0, 0], ["Sn", "4c", 0.25, 0.25, 0.25], ["Ge", "4d", 0.75, 0.75, 0.75]], "relaxed_in": "r²SCAN", "starting_structure": "a calculated one from the Alexandria database"}, "values": {"sites": {"Sn": {"isomer_shift_mm_per_s": 1.97, "quadrupole_splitting_mm_per_s": 0}}}, "ground_state": {"method": "r²SCAN", "program": "dft", "energy_above_hull_meV_per_atom": 81, "magnetic_order": "none"}, "notes_on_the_results": {"notes": ["By Löwdin's projections, Sn's valence shell holds 1.45 s and 2.42 p electrons. These counts move charge from anions to cations, so they compare only between sites with like neighbours, and to about 0.03 electron. In a few test crystals an s electron was worth about +3.6 mm/s of shift, and a p electron −0.4."]}, "run_times": {"this_property": ["r²SCAN single point with electric field gradients, 2 runs (3 atoms): 14 s (19×19×19 k-mesh) and 23 s (25×25×25 k-mesh) on 4 vCPUs (AMD EPYC).", "r²SCAN single point (3 atoms, 15×15×15 k-mesh): 14 s on 4 vCPUs (AMD EPYC).", "Together these used 3.4 vCPU-minutes."]}}